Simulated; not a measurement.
{"formula": "NaBrF2", "space_group": "P6_3/mmc", "property": "effective masses", "method": {"name": "r²SCAN without spin–orbit coupling or phonons, as the bare bands' conductivity masses, averaged over each edge's carriers at 300 K", "program": "The DFT code and BoltzTraP2 26.3.1", "known_error": "In our tests against HSE06 with spin–orbit coupling, r²SCAN's mean masses were 8% off for the electrons of 12 semiconductors and 13% off for the holes of nine, which were mostly too light."}, "notes": ["A carrier's mass is the harmonic mean over directions.", "The distance to the next band is the least at one k-point, among the states within 0.1 eV of the edge.", "Spin–orbit coupling splits a degenerate valence top, and can make the holes' density-of-states mass lighter.", "The remaining notes are on the crystal's structure and ground state.", "The gap of a halide in r²SCAN is typically 25 to 35% too narrow, by our tests."], "structure": {"cell": {"a": 3.767, "c": 11.783}, "sites": [["Na", "2a", 0, 0, 0], ["Br", "2c", "1/3", "2/3", 0.25], ["F", "4f", "1/3", "2/3", 0.0809]], "relaxed_in": "r²SCAN", "starting_structure": "a calculated one from the Alexandria database"}, "values": {"electron_mass_mₑ": 0.87, "electron_masses_by_direction_mₑ": {"in the ab plane": 1.4, "along c": 0.5}, "electron_density_of_states_mass_mₑ": 0.97, "effective_density_of_conduction_states_at_300_K_per_cm3": 2.4e+19, "conduction_bottom_at": "Γ", "distance_to_the_next_conduction_band_eV": 0.79, "hole_mass_mₑ": 2.7, "hole_masses_by_direction_mₑ": {"in the ab plane": 1.9, "along c": 14}, "hole_density_of_states_mass_mₑ": 5.0, "effective_density_of_valence_states_at_300_K_per_cm3": 2.8e+20, "valence_top_at": "Γ", "distance_to_the_next_valence_band_eV": 0.0}, "ground_state": {"method": "r²SCAN", "program": "dft", "energy_above_hull_meV_per_atom": 39, "magnetic_order": "none"}, "notes_on_the_results": {"notes": ["Two bands meet at the valence top, to within 5 meV."]}, "run_times": {"this_property": ["r²SCAN single point with band energies, 3 runs (8 atoms, 72 k-points): from 8 s (bands at 48 k-points) to 11 s (bands at 83 k-points) on 4 vCPUs (Intel Xeon), summing to 29 s.", "r²SCAN single point with band energies, 2 runs (8 atoms, 72 k-points, bands at 320 k-points): 7 s each on 16 vCPUs (Intel Xeon).", "BoltzTraP2, band interpolation and Boltzmann transport (8 atoms, 6 bands, 179 irreducible k-points): 5 s on 4 vCPUs (Intel Xeon).", "Together these used 6.0 vCPU-minutes."]}}